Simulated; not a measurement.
{"formula": "ZnTe", "space_group": "F-43m", "property": "relaxed structure and ground state", "method": {"name": "LDA", "program": "dft", "in_general": "The crystal is relaxed with density functional theory in a plane-wave PAW code, using LDA, the local density approximation, with spin. DFT starts from a learned potential's guess (PET-MAD or PET-OMat) where that lies near the starting structure, and from the starting structure too where the guess goes far. A few collinear magnetic orders are tried wherever a moment survives, and the relaxation keeps the starting symmetry unless such an order lowers it. All this is at 0 K, for perfectly ordered crystals, without zero-point energy, spin–orbit coupling, a Hubbard U or long-range dispersion forces.", "caveats": ["Spin–orbit coupling, which is left out, may narrow this gap. In our tests on 257 tellurides, pooled over methods from PBE and r²SCAN to hybrids and G₀W₀, it took 0.2 eV off the gap in the median, and up to 0.6.", "Its PAW files were made for PBE, and in tests two programs' LDA formation energies typically differed by 0.01 eV per atom, and by 0.02 in oxides."]}, "values": {"volume_Å3_per_atom": 26.95, "density_g_per_cm3": 5.95, "formation_energy_eV_per_atom": -0.395, "band_gap_eV": 1.27, "least_direct_gap_eV": 1.27, "magnetic_order": "none"}, "structure": {"cell": {"a": 5.996}, "sites": [["Zn", "4a", 0, 0, 0], ["Te", "4c", 0.25, 0.25, 0.25]], "relaxed_in": "LDA", "starting_structure": "a measured one from the Crystallography Open Database", "before_relaxation": {"space_group": "F-43m", "cell": {"a": 6.079}, "sites": [["Zn", "4a", 0, 0, 0], ["Te", "4c", 0.25, 0.25, 0.25]]}}, "measured": ["Measured at an unlisted temperature: a = 6.089 Å (Juza et al., Zeitschrift für anorganische und allgemeine Chemie 285, 61, 1956; COD 1540181). The relaxed volume is 4.5% smaller.", "The calculation began from the structure of COD 1523214 (Baudour et al., Journal of Physics and Chemistry of Solids, 1989, doi:10.1016/0022-3697(89)90493-9)."], "notes_on_the_results": {"notes": ["Relaxed ZnTe: space group F-43m, 2 atoms in the primitive cell, 26.95 Å³ per atom, 5.95 g/cm³", "Neighbours: Zn has 4 Te at 2.60 Å [ZnTe₄ tetrahedron]. Te has 4 Zn at 2.60 Å.", "Formation energy: −0.395 eV per atom, from hcp Zn (space group P6_3/mmc) and trigonal Te (space group P3_121).", "Magnetism: no moments survive from a start with parallel spins.", "Band gap (LDA): 1.27 eV, direct, at Γ. Spin–orbit coupling, which is left out, may narrow this gap. In our tests on 257 tellurides, pooled over methods from PBE and r²SCAN to hybrids and G₀W₀, it took 0.2 eV off the gap in the median, and up to 0.6."]}, "run_times": {"this_calculation": ["LDA single point, 2 runs (2 atoms): 2 s (6×6×6 k-mesh, spin-polarised) and 4 s (9×9×9 k-mesh) on 4 vCPUs (Intel Xeon).", "LDA relaxation (2 atoms, 6×6×6 k-mesh, 4 steps): 3 s on 4 vCPUs (Intel Xeon).", "LDA single point with band energies, 2 runs (2 atoms, 6×6×6 k-mesh): 1 s (bands at 9 k-points) and 2 s (bands at 45 k-points) on 4 vCPUs (Intel Xeon).", "Together these used 48 vCPU-seconds."]}}